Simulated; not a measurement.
{"formula": "CrTiIrO6", "space_group": "P4_2nm", "property": "orbital make-up of the electronic states", "method": {"name": "r²SCAN+U (U = 1 eV on Cr and 1.4 eV on Ti), with Löwdin's projections of the states", "program": "our DFT code", "known_error": "In our tests on eleven compounds of Cr to Ni, VASP's U, which acts on other orbitals than our DFT code's, gave the d states 1 to 9 points more of the valence edge, in one made the lowest empty state another band's, and moved the d states' centre up by up to 0.4 eV and the anion's p down by up to 0.6 in the five where those were compared, while another choice of orbitals often changes a share by 10 to 60% of itself."}, "notes": ["Our DFT code projects the states on free atoms' orbitals, made orthogonal by Löwdin's method, and our own script averages over energy, so counts and shares are approximate.", "A shell's centre is the mean energy of the middle 80% of its filled states, over all its element's atoms, and its marks are the means around their 10% and 90% points. Its count includes its share of the bonds, so a formally empty shell has one too.", "What a shell has below the lowest energy that is counted, as in the 2s bands of N, O and F, is left out, so its count can be short.", "Energies are from the valence-band top, and states are counted down to −12 eV. A shell may have gaps between its marks, so its centre is a mean and needn't be a level. Weight in a distant band can pull a mark far out, and the centre too.", "The U lowers the filled states of the shell that it acts on and raises the empty ones, so these figures depend on its size.", "The shares of the highest filled and the lowest empty state are means over any states that are degenerate with them. Those within 0.3 eV can differ, since a flatter band nearby can outweigh that state.", "The rest of the states lies in shells that aren't named, such as most elements' outer s, or in no orbital, as between the atoms. Most metals' empty p shells aren't projected on, so their neighbours' counts and shares take in part of that weight.", "These states are calculated without spin–orbit coupling, which would split Ir 5d, and could mix or swap the make-up of the band edges.", "The remaining notes are on the crystal's structure and ground state.", "The ground state's two gaps alone don't show whether spin–orbit coupling has inverted the bands.", "The magnetic orders were compared without spin–orbit coupling, which is strong on Ir, and can change which is lowest.", "r²SCAN+U can choose the wrong magnetic order, or give one to a crystal that really has none."], "caution": "The crystal's structure or ground state is in some doubt; see the notes after the results.", "values": {"filled_shells": {"Cr 3d": {"electrons_per_atom": 4.0, "centre_eV": -2.67, "lower_mark_eV": -6.1, "upper_mark_eV": -0.5}, "Ti 3d": {"electrons_per_atom": 1.8, "centre_eV": -4.35, "lower_mark_eV": -6.8, "upper_mark_eV": -1.3}, "Ir 5d": {"electrons_per_atom": 6.4, "centre_eV": -3.96, "lower_mark_eV": -7.0, "upper_mark_eV": -0.4}, "O 2p": {"electrons_per_atom": 4.9, "centre_eV": -3.98, "lower_mark_eV": -6.7, "upper_mark_eV": -1.4}}, "shares_within_0.3_eV_of_the_valence_band_top_percent": {"O 2p": 45, "Ir 5d": 34, "Cr 3d": 16, "Ti 3d": 2, "the rest": 2}, "shares_within_0.3_eV_of_the_conduction_band_bottom_percent": {"Ir 5d": 47, "O 2p": 32, "Ti 3d": 11, "Cr 3d": 8, "the rest": 2}, "shares_of_the_highest_filled_state_percent": {"O 2p": 51, "Cr 3d": 44, "Ir 5d": 3, "the rest": 1}, "shares_of_the_lowest_empty_state_percent": {"Ir 5d": 49, "O 2p": 22, "Ti 3d": 21, "Cr 3d": 7, "the rest": 1}, "other_spins_edge_below_the_valence_band_top_eV": 0.08, "other_spins_edge_above_the_conduction_band_bottom_eV": 1.55, "top_and_bottom_have_opposite_spins": false}, "structure": {"cell": {"a": 4.54, "c": 9.039}, "sites": [["Cr", "2a", 0, 0, 0], ["Ti", "2a", 0, 0, 0.3332], ["Ir", "2a", 0, 0, 0.6645], ["O", "4c", 0.1975, 0.1975, 0.4954], ["O", "4c", 0.1937, 0.1937, 0.8331], ["O", "4c", 0.1981, 0.1981, 0.1653]], "relaxed_in": "r²SCAN+U (U = 1 eV on Cr and 1.4 eV on Ti)", "starting_structure": "a calculated one from the Alexandria database"}, "ground_state": {"method": "r²SCAN+U", "program": "our DFT code", "energy_above_hull_meV_per_atom": 40, "magnetic_order": "ferrimagnetic"}, "notes_on_the_results": {"notes": ["The remaining notes are on the crystal's structure and ground state.", "The electrons with a U may settle in several states, and this is the lowest that a search found in this cell.", "The crystal has moments on Ir, which has no U, and in our tests on such compounds so narrow a gap in r²SCAN+U was typically a seventh of HSE06's."]}, "run_times": {"this_property": ["Our DFT code, r²SCAN+U single point with density of states (18 atoms, 196 k-points, 864-point k-mesh for the density of states, spin-polarised): 57 s on 16 vCPUs (AMD EPYC)."]}}